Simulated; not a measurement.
{"formula": "GdSbS", "space_group": "P4/nmm", "property": "relaxed structure and formation energy", "method": {"name": "r²SCAN", "program": "dft", "known_error": "On compounds other than oxides and halides in our tests, it missed measured formation enthalpies by 0.06 eV per atom and volumes by 1.6% on average. Its competing phases and elements may have used any of our builds. Put on one zero, their energies agreed within 0.13 meV per atom in nine of ten, but about one magnetic run in fifty ended in another state."}, "notes": ["A learned potential took the relaxation's first steps, and DFT finished it. No distortion of lower symmetry was looked for, except any that an order of spins or orbitals brings, so the crystal may be unstable against one.", "The values with spin–orbit coupling rest on a further run, with no atom moved and the spins started along c. All the others leave it out.", "The hull is built from a list of measured and predicted phases of these elements, in the same method. Most of those were relaxed by a learned potential and then loosely by DFT, which in a few left the potential's cell as it was.", "The states at the Fermi level are averaged over about 0.1 eV.", "Our list of phases has no other structure of this formula, so none was compared.", "r²SCAN can choose the wrong magnetic order in a metal."], "values": {"formation_energy_eV_per_atom": -1.609, "energy_above_hull_meV_per_atom": 1, "cohesive_energy_eV_per_atom": 4.78, "band_gap_eV": 0.0, "states_at_fermi_level_per_eV_per_atom": 0.09, "unenhanced_sommerfeld_coefficient_mJ_per_K2_per_mol_of_atoms": 0.22, "density_g_per_cm3": 7.09, "volume_Å3_per_atom": 24.28, "magnetic_order": "antiferromagnetic", "kind_of_order_is_decided_in_this_method": true, "net_moment_μB_per_formula_unit": 0.0, "formation_energy_with_spin_orbit_eV_per_atom": -1.608, "band_gap_with_spin_orbit_eV": 0.0, "states_at_fermi_level_with_spin_orbit_per_eV_per_atom": 0.09, "dimensions_of_bonding": 3, "is_polar": false, "nearest_neighbours_Å": {"Gd–S": 2.78, "Sb–Sb": 2.89}, "neighbours": {"Gd": "5 S (1 at 2.78 and 4 at 2.95 Å) and 4 Sb at 3.37 Å", "Sb": "4 Sb at 2.89 Å and 4 Gd at 3.37 Å", "S": "5 Gd (1 at 2.78 and 4 at 2.95 Å) [SGd₅ square pyramid]"}, "lowest_mixture_of_other_formulas": [{"formula": "Gd2S3", "space_group": "Pnma", "share_of_atoms": 0.556, "formation_energy_eV_per_atom": -2.356, "structure_is_from": "the Materials Project"}, {"formula": "GdSb", "space_group": "Fm-3m", "share_of_atoms": 0.222, "formation_energy_eV_per_atom": -1.351, "structure_is_from": "the Materials Project"}, {"formula": "Sb", "share_of_atoms": 0.222}], "energy_above_that_mixture_meV_per_atom": 1}, "structure": {"origin_choice": 2, "cell": {"a": 4.086, "c": 8.729}, "sites": [["Gd", "2c", 0.25, 0.25, 0.3074], ["Sb", "2a", 0.75, 0.25, 0], ["S", "2c", 0.25, 0.25, 0.6261]], "relaxed_in": "r²SCAN", "before_relaxation": {"source": "a calculated one, made by putting other elements into a structure from the Materials Project or the Crystallography Open Database and relaxing it with the learned potential PET-OMat", "space_group": "P4/nmm", "origin_choice": 2, "cell": {"a": 4.095, "c": 8.792}, "sites": [["Gd", "2c", 0.25, 0.25, 0.3105], ["Sb", "2a", 0.75, 0.25, 0], ["S", "2c", 0.25, 0.25, 0.6272]]}}, "notes_on_the_results": {"notes": ["Through its 5 S, Gd shares edges with 8 Gd, and corners with 4 Gd (Gd–S–Gd 157°). That count leaves out Sb.", "The formation energy is relative to ferromagnetic hcp Gd, rhombohedral Sb and orthorhombic S₈.", "The relaxed crystal is itself among the listed phases, one built by analogy with a form of SmSbS.", "It has no gap, as the valence and conduction bands overlap, by at least 0.22 eV.", "With spin–orbit coupling it has no gap, as the valence and conduction bands overlap by at least 0.19 eV. Without it there is none, as they overlap by at least 0.22 eV. The two overlaps come from different k-points, so a change in them needn't all be the coupling's."]}, "run_times": {"relaxation_and_ground_state": ["r²SCAN single point, 2 runs (6 atoms, spin-polarised): 17 s (64 k-points) and 27 s (576 k-points) on 4 vCPUs.", "r²SCAN relaxation, 2 runs (6 atoms, spin-polarised): 25 s (294 k-points, 4 steps) and 27 s (128 k-points, 6 steps) on 4 vCPUs.", "r²SCAN single point, 7 runs (spin-polarised, light settings): from 16 s (6 atoms, 300 k-points) to 40 s (12 atoms, 196 k-points) on 4 vCPUs (Intel Xeon), summing to 2.8 min.", "r²SCAN single point, 3 runs (12 atoms, spin-polarised): from 8 s (150 k-points, light settings) to 27 s (288 k-points) on 16 vCPUs (Intel Xeon), summing to 45 s.", "r²SCAN single point with band energies, 3 runs (12 atoms, 288 k-points, spin-polarised): from 32 s (bands at 104 k-points) to 63 s (bands at 226 k-points) on 16 vCPUs (Intel Xeon), summing to 2.2 min.", "r²SCAN single point with density of states (12 atoms, 72 k-points, 576-point k-mesh for the density of states, spin-polarised): 33 s on 16 vCPUs (Intel Xeon).", "r²SCAN+SOC single point with density of states (12 atoms, 72 k-points, 576-point k-mesh for the density of states): 11 min on 16 vCPUs (Intel Xeon).", "r²SCAN+SOC single point with band energies (12 atoms, 72 k-points, bands at 16 k-points): 51 s on 16 vCPUs (Intel Xeon).", "Together these used 4.3 vCPU-hours."]}}